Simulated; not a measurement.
{"formula": "YAgTe2", "space_group": "P3m1", "property": "band gap under pressure", "method": {"name": "r²SCAN+rVV10, from cells of slightly less and more volume with the shape and atoms relaxed, at 0 K", "program": "dft", "known_error": "In our tests of r²SCAN on nine mostly stiff crystals without moments, the gap's dE/d ln V was on average 1.0 eV from the measured one and its dE/dP 7 meV per GPa, though a soft crystal's error per GPa can be many times that."}, "notes": ["The slopes leave out spin–orbit coupling, which can change them.", "The remaining notes are on the crystal's structure and ground state.", "r²SCAN+rVV10 puts Cu's and Ag's filled d levels too high, so such a compound's gap is typically 0.6 to 1.1 eV too narrow, and can close.", "With spin–orbit coupling a gap in r²SCAN+rVV10 is usually too narrow, so it needn't be nearer the real one than the gap without."], "values": {"gap_slope_with_pressure_meV_per_GPa": -54.4, "gap_slope_with_log_volume_eV": 2.68, "least_direct_gap_slope_with_log_volume_eV": 1.0, "hydrostatic_bulk_modulus_GPa": 49.3}, "structure": {"cell": {"a": 4.459, "c": 7.276}, "sites": [["Ag", "1a", 0, 0, 0], ["Y", "1b", "1/3", "2/3", 0.4011], ["Te", "1a", 0, 0, 0.6241], ["Te", "1c", "2/3", "1/3", 0.1536]], "relaxed_in": "r²SCAN+rVV10", "starting_structure": "a calculated one from the Alexandria database"}, "ground_state": {"method": "r²SCAN+rVV10", "program": "dft", "energy_above_hull_meV_per_atom": 31, "band_gap_eV": 1.31, "band_gap_with_spin_orbit_eV": 1.07, "magnetic_order": "none"}, "notes_on_the_results": {"notes": ["With 2% less and more volume (steps of 0.02 in ln V), and the shape and atoms relaxed, the pressure changes by +1.03 and −0.94 GPa, which is a bulk modulus of 49.3 GPa. Each 1% of volume changes a by 0.30% and c by 0.40%.", "The r²SCAN+rVV10 gap changes by −54 meV when squeezed and by +53 meV when stretched, so dE/d ln V is 2.68 eV and dE/dP is −54.4 meV per GPa.", "The least direct gap changes by −22 meV when squeezed and by +18 meV when stretched, so its dE/d ln V is 1.00 eV and its dE/dP is −20.4 meV per GPa.", "The remaining notes are on the crystal's structure and ground state.", "Another structure of this formula, one from the Materials Project in space group P-42_1m, lies 29 meV per atom below the crystal."]}, "run_times": {"this_property": ["r²SCAN+rVV10 relaxation in a fixed cell, 5 runs (4 atoms, 375 k-points): from 12 s (1 step) to 24 s (4 steps) on 4 vCPUs (AMD EPYC), summing to 94 s.", "r²SCAN+rVV10 single point with band energies, 3 runs (4 atoms, bands at 48 k-points): from 7 s to 8 s (both of those: 100 k-points) on 4 vCPUs (AMD EPYC), summing to 22 s.", "Together these used 7.7 vCPU-minutes."]}}